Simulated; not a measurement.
{"formula": "SeS", "space_group": "C2", "property": "spin–orbit splittings at the band edges", "method": {"name": "r²SCAN with spin–orbit coupling", "program": "dft", "known_error": "In our tests on 11 semiconductors with no atom heavier than tellurium, r²SCAN's split-off energies were typically 5% under the measured ones (in Carrier and Wei, arXiv:cond-mat/0403409), while its gaps are usually too narrow, and its spin splittings have had only one test against measurement (Sakano et al., arXiv:1205.3005)."}, "notes": ["The bands, and so the gap, were made self-consistent with spin–orbit coupling, with no atom moved.", "Coordinates of k are in the reciprocal axes of the conventional cell.", "The remaining notes are on the crystal's structure and ground state.", "The gap in r²SCAN+rVV10 is typically 20 to 30% too narrow, by our tests."], "structure": {"cell": {"a": 5.407, "b": 8.288, "c": 4.858, "beta": 94.71}, "sites": [["Se", "4c", 0.1917, 0, 0.4232], ["S", "4c", 0.171, 0.7974, 0.0883]], "relaxed_in": "r²SCAN+rVV10", "starting_structure": "a calculated one from the Alexandria database"}, "values": {"r²SCAN_gap_without_the_coupling_eV": 1.74, "r²SCAN_gap_with_the_coupling_eV": 1.71, "valence_top_at": "near k = (0.45, 0.01, 0.03)", "conduction_bottom_at": "near k = (0.17, 0, 0)", "valence_spin_splitting_meV": 18, "conduction_spin_splitting_meV": 40, "conduction_spin_splitting_coefficient_α_eV_Å": 0.24}, "ground_state": {"method": "r²SCAN+rVV10", "program": "dft", "energy_above_hull_meV_per_atom": 46, "magnetic_order": "none"}, "notes_on_the_results": {"notes": ["Without the coupling, neither edge is a threefold level that lies clear of the other bands, so no split-off energy is given.", "Spins at the valence edge: the band's two branches lie 18 meV apart, with their spins roughly along [3 0 −1]. The edge is a valley away from the k-points at which time reversal makes them meet, so it has no linear coefficient. Of such points the band comes nearest to the edge at the zone-boundary point k = (0.5, 0.5, 0), 124 meV lower, near which its branches part by 2αk, with α of 0.21 eV Å roughly along [3 0 2], 0.07 roughly along [1 0 −2], and next to nothing at right angles to both.", "Spins at the conduction edge: the band's two branches lie 40 meV apart. The edge lies 0.194 Å⁻¹ from Γ, where time reversal makes them meet, and 19 meV lower than the band there. Near Γ they part by 2αk, with a linear coefficient α of 0.24 eV Å along [1 0 −2], 0.05 along [0 1 0], and next to nothing at right angles to both. The spins keep mostly to one axis, roughly along [3 0 −1]. Their component along it makes up 95% of their squared length, with each direction of k weighted by its splitting squared. By the same measure, Rashba's pattern makes up 23%."]}, "run_times": {"this_property": ["r²SCAN single point, 2 runs (4 atoms): 8 s (96 k-points) and 10 s (360 k-points) on 4 vCPUs (AMD EPYC).", "r²SCAN single point with band energies, 4 runs (4 atoms, 96 k-points): from 8 s (bands at 25 k-points) to 17 s (bands at 178 k-points) on 4 vCPUs (AMD EPYC), summing to 45 s.", "r²SCAN+SOC single point with band energies (4 atoms, 96 k-points, with a search for the band edges over many further k-points): 8 s on 16 vCPUs (AMD EPYC).", "Together these used 6.3 vCPU-minutes."]}}